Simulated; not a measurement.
{"formula": "PtSb2", "space_group": "Pa-3", "property": "the elastic constants, and the bulk, shear and Young's moduli", "method": {"name": "small strains, starting from the crystal as relaxed in LAK", "program": "VASP 6.6.1", "run_in": "LAK", "as_run": ["VASP strained the relaxed crystal, in LAK."], "in_general": "The cell is strained slightly along each independent direction, its atoms are relaxed, and the elastic constants are read from the stresses, in the ground state's own method and magnetic order. The moduli are Hill's means for a dense polycrystal at 0 K. They say how a perfect crystal gives at first, and nothing of when it yields or breaks. Our DFT code, VASP or ABINIT gives the forces and stresses, and our own scripts fit the constants to them. Outside our DFT code they also relax the atoms, and they correct VASP's stress for its cutoff."}, "notes": ["VASP strained the relaxed crystal, in LAK."], "structure": {"cell": {"a": 6.628}, "sites": [["Pt", "4a", 0, 0, 0], ["Sb", "8c", 0.3759, 0.3759, 0.3759]], "relaxed_in": "LAK", "starting_structure": "a measured one from the Crystallography Open Database"}, "values": {"bulk_modulus_in_GPa": 92, "shear_modulus_in_GPa": 61, "Young's_modulus_in_GPa": 150}, "notes_on_the_results": {"notes": ["Elastic constants in GPa (atoms relaxed under strains of about 2%): C₁₁ = 206, C₁₂ = 35.4, C₄₄ = 48.6.", "A polycrystal, by Hill's mean: bulk modulus 92.4 GPa, shear modulus 61.0 GPa, Young's modulus 150 GPa, Poisson's ratio 0.23."]}, "run_times": {"this_calculation": ["The learned potential PET-OMat, finite-difference Hessian to precondition DFT's relaxation, 2 runs (12 atoms): 8 to 10 s each on 4 vCPUs (AMD EPYC).", "VASP, LAK relaxation in a fixed cell for the elastic constants, 2 runs (12 atoms, 9×9×9 k-mesh): 32 min (3 steps) and 62 min (5 steps) on 32 vCPUs.", "Together these used 51 vCPU-hours."]}}